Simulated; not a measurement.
{"formula": "Cs2Cu3CoF12", "space_group": "C2/m", "property": "relaxed structure and formation energy", "method": {"name": "r²SCAN+U (U = 2.3 eV on Co)", "program": "dft", "known_error": "On oxides and halides with a U in our tests, it missed measured formation enthalpies by 0.03 eV per atom and volumes by 1% on average. Its competing phases and elements may have used any of our builds. Put on one zero, their energies agreed within 0.13 meV per atom in nine of ten, but about one magnetic run in fifty ended in another state."}, "notes": ["A learned potential took the relaxation's first steps, and DFT finished it. No distortion of lower symmetry was looked for, except any that an order of spins or orbitals brings, so the crystal may be unstable against one.", "The hull is built from a list of measured and predicted phases of these elements, in the same method. Most of those were relaxed by a learned potential and then loosely by DFT, which in a few left the potential's cell as it was.", "The energies of the metals with a U, and of O₂, F₂ and Cl₂, each have a shift that is fitted to measured formation enthalpies.", "In our tests on fluorides of Cr and Co, the method favoured the metal's higher valence by about 0.2 eV per metal atom, which bears on the energy above the hull.", "A label such as Cu1 counts that element's sites, in the structure's order.", "The formation energy is relative to bcc Cs, fcc Cu, Co's fitted energy and F₂'s fitted energy.", "r²SCAN+U can choose the wrong magnetic order, or give one to a crystal that really has none.", "With a U, an order of the d orbitals can distort a crystal far more than it really does."], "caution": "Some of these results are doubtful; see the notes after them.", "values": {"formation_energy_eV_per_atom": -2.244, "band_gap_eV": 0.0, "states_at_fermi_level_per_eV_per_atom": 0.05, "unenhanced_sommerfeld_coefficient_mJ_per_K2_per_mol_of_atoms": 0.13, "density_g_per_cm3": 4.57, "volume_Å3_per_atom": 15.01, "magnetic_order": "ferrimagnetic", "kind_of_order_is_decided_in_this_method": false, "net_moment_μB_per_formula_unit": 2.0, "dimensions_of_bonding": 3, "is_polar": false, "nearest_neighbours_Å": {"Co–F": 1.84, "Cu–F": 1.9, "Cs–F": 3.02}, "neighbours": {"Cs": "17 F at 3.02 to 3.75 Å [1 more F at 3.85 Å]", "Cu1": "6 F (4 at 1.90 and 2 at 2.16 Å) [CuF₆ octahedron, uneven bonds, angles 87 to 93°]", "Cu2": "6 F (2 at 1.91, 2 at 1.93 and 2 at 1.96 Å) [CuF₆ octahedron]", "Co": "6 F (2 at 1.84 and 4 at 1.97 Å) [CoF₆ octahedron, angles 86 to 94°]", "F1": "1 Co at 1.84 Å, 1 Cu at 2.16 Å (Co–F–Cu 132°) and 1 Cs at 3.05 Å", "F2": "2 Cu at 1.96 Å (138° apart) and 2 Cs at 3.02 and 3.57 Å", "F3": "1 Cu at 1.91 Å, 1 Co at 1.97 Å (Cu–F–Co 139°) and 2 Cs at 3.24 and 3.53 Å", "F4": "2 Cu at 1.90 and 1.93 Å (139° apart) and 1 Cs at 3.19 Å"}, "shortest_distances_of_other_pairs_Å": {"Cu–Cu": 3.59, "Cu–Co": 3.64}}, "structure": {"cell": {"a": 12.333, "b": 7.329, "c": 7.313, "beta": 125.19}, "sites": [["Cs", "4i", 0.3817, 0, 0.6352], ["Cu", "2a", 0, 0, 0], ["Cu", "4e", 0.25, 0.25, 0], ["Co", "2c", 0, 0, 0.5], ["F", "4i", 0.0793, 0, 0.3508], ["F", "4i", 0.3188, 0, 0.0549], ["F", "8j", 0.1219, 0.1974, 0.6908], ["F", "8j", 0.1256, 0.1865, 0.0699]], "relaxed_in": "r²SCAN+U (U = 2.3 eV on Co)", "before_relaxation": {"source": "a calculated one from the Alexandria database", "space_group": "R-3m", "cell": {"a": 7.333, "c": 18.029}, "sites": [["Cs", "6c", 0, 0, 0.3771], ["Cu", "9d", 0.5, 0, 0.5], ["Co", "3a", 0, 0, 0], ["F", "18h", 0.1292, 0.8708, 0.9423], ["F", "18h", 0.1297, 0.8703, 0.189]]}}, "notes_on_the_results": {"notes": ["The states at the Fermi level are averaged over about 0.1 eV. Its bands overlap so little that this average may be what gives it most of them, so they and the Sommerfeld coefficient are only rough.", "The crystal's relaxation began in space group R-3m with 18 atoms in the primitive cell, and didn't keep that symmetry.", "Through its 6 F, each Cu shares corners with 4 Cu (Cu–F–Cu 138 to 139°) and 2 Co. Through its 6 F, Co shares corners with 6 Cu. That count leaves out Cs.", "No other structure of this formula was found to lie lower.", "The magnetic order is undecided, since the runs disagree on how the lowest states rank.", "Occupations of the d shells' natural orbitals, out of 1 for each spin, with U = 2.3 eV on Co: Co, majority 1.00 × 3, 0.99 × 2 and minority 1.00, 0.35, 0.17 × 2, 0.11.", "The electrons with a U may settle in several states, and this is the lowest that a search found in this cell. The orbitals with a U have less symmetry than the starting structure, and the atoms were free to follow.", "Any gap is under 0.05 eV, as the valence and conduction bands touch or nearly do. They are at most 0.02 eV apart.", "The crystal comes out as a metal with its U, which suits insulators: a U favours moments, and an order of charges or orbitals that would open a gap can be missed."]}, "run_times": {"relaxation_and_ground_state": ["The learned potential PET-OMat, first guess at the structure, which DFT may not use (18 atoms): 10 s on 4 vCPUs (AMD EPYC).", "r²SCAN+U single point, 2 runs (18 atoms, spin-polarised): 37 s (50 k-points) and 8.7 min (48 k-points) on 4 vCPUs (AMD EPYC).", "r²SCAN+U search for the lowest filling of the orbitals, 4 runs (18 atoms, spin-polarised, light settings): from 21 s (12 k-points) to 10 min (2×2×2 k-mesh) on 4 vCPUs, summing to 17 min.", "r²SCAN+U single point, 5 runs (18 atoms, spin-polarised): from 10 s (3×3×3 k-mesh, light settings) to 30 s (48 k-points) on 4 vCPUs, summing to 96 s.", "r²SCAN+U single point, 22 runs: from 6 s (18 atoms, 5×5×5 k-mesh, light settings) to 2.2 min (36 atoms, 192 k-points, spin-polarised) on 16 vCPUs, summing to 14 min.", "r²SCAN+U relaxation, 10 runs: from 46 s (18 atoms, 5×5×5 k-mesh, spin-polarised, 9 steps) to 4.3 min (18 atoms, 150 k-points, spin-polarised, 22 steps) on 16 vCPUs, summing to 15 min.", "r²SCAN+U single point with band energies, 5 runs (18 atoms, 384 k-points, spin-polarised): from 65 s (bands at 422 k-points) to 1.8 min (bands at 28 k-points) on 16 vCPUs, summing to 6.6 min.", "Together these used 11 vCPU-hours."]}}